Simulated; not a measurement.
{"formula": "MgS", "space_group": "R3m", "property": "electric field gradients and quadrupole couplings", "method": {"name": "r²SCAN", "program": "dft", "known_error": "In our tests on 74 crystals, 83 quadrupole couplings of various elements lay typically 10% from the measured ones, and within 25% four times in five, though small ones can be far off."}, "notes": ["The gradients are for atoms at rest. Vzz is the tensor's principal value of largest size. A coupling is the size of eQVzz/h, for the isotope's tabulated quadrupole moment Q (Stone, IAEA, INDC(NDS)-0833, 2021). A site's number counts its element's sites in the structure's order.", "The remaining notes are on the crystal's structure and ground state.", "The gap in r²SCAN is typically 20 to 30% too narrow, by our tests."], "structure": {"cell": {"a": 4.015, "c": 39.012}, "sites": [["Mg", "3a", 0, 0, 0], ["Mg", "3a", 0, 0, 0.1662], ["Mg", "3a", 0, 0, 0.4164], ["Mg", "3a", 0, 0, 0.5831], ["S", "3a", 0, 0, 0.1033], ["S", "3a", 0, 0, 0.3536], ["S", "3a", 0, 0, 0.5201], ["S", "3a", 0, 0, 0.937]], "relaxed_in": "r²SCAN", "starting_structure": "a calculated one from the Alexandria database"}, "values": {"sites": {"Mg1": {"Vzz_1e21_V_per_m2": 0.121, "asymmetry": 0.0, "Vzz_axis": "along c (towards a neighbouring S)", "isotope": "25Mg", "quadrupole_coupling_size_MHz": 0.581, "highest_NQR_line_MHz": 0.174}, "Mg2": {"Vzz_1e21_V_per_m2": 0.016, "asymmetry": 0.0, "Vzz_axis": "along c (towards a neighbouring S)", "isotope": "25Mg", "quadrupole_coupling_size_MHz": 0.076, "highest_NQR_line_MHz": 0.023}, "Mg3": {"Vzz_1e21_V_per_m2": 0.043, "asymmetry": 0.0, "Vzz_axis": "along c (towards a neighbouring S)", "isotope": "25Mg", "quadrupole_coupling_size_MHz": 0.205, "highest_NQR_line_MHz": 0.062}, "Mg4": {"Vzz_1e21_V_per_m2": 0.093, "asymmetry": 0.0, "Vzz_axis": "along c (towards a neighbouring S)", "isotope": "25Mg", "quadrupole_coupling_size_MHz": 0.448, "highest_NQR_line_MHz": 0.135}, "S1": {"Vzz_1e21_V_per_m2": 0.034, "asymmetry": 0.0, "isotope": "33S", "quadrupole_coupling_size_MHz": 0.056, "highest_NQR_line_MHz": 0.028}, "S2": {"Vzz_1e21_V_per_m2": -0.157, "asymmetry": 0.0, "isotope": "33S", "quadrupole_coupling_size_MHz": 0.264, "highest_NQR_line_MHz": 0.132}, "S3": {"Vzz_1e21_V_per_m2": 0.029, "asymmetry": 0.0, "isotope": "33S", "quadrupole_coupling_size_MHz": 0.048, "highest_NQR_line_MHz": 0.024}, "S4": {"Vzz_1e21_V_per_m2": -0.161, "asymmetry": 0.0, "isotope": "33S", "quadrupole_coupling_size_MHz": 0.27, "highest_NQR_line_MHz": 0.135}}}, "ground_state": {"method": "r²SCAN", "program": "dft", "energy_above_hull_meV_per_atom": 27, "magnetic_order": "none"}, "notes_on_the_results": {"notes": ["The remaining notes are on the crystal's structure and ground state.", "The crystal lies 27 meV per atom above another structure of this formula, a measured one (COD 9008672) in space group Fm-3m."]}, "run_times": {"this_property": ["r²SCAN single point with electric field gradients (8 atoms, 256 k-points): 7 s on 4 vCPUs (AMD EPYC)."]}}